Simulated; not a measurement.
{"formula": "AgInTe2", "space_group": "I-42d", "property": "the gap and the moments in a hybrid functional", "method": {"name": "a hybrid functional, starting from the crystal as relaxed in r²SCAN+rVV10", "program": "dft", "settings": {"hybrid": "r2SCANh"}, "run_in": "r²SCANh", "as_run": ["The DFT code calculated the crystal as relaxed in r²SCAN+rVV10, with no atom moved, in r²SCANh, which has 10% exact exchange at every range, with the rest of exchange and correlation from r²SCAN."], "in_general": "Bands and any moments are made self-consistent in the hybrid from the ground state's magnetic order, with atoms held and without spin–orbit coupling. The less a crystal screens, the more exact exchange it needs. In our tests against 125 nonmagnetic solids' measured gaps, HSE06 was mostly nearer where PBE0 gave under 5 eV, which averaged 0.5 too wide. PBE0 was nearer above. Beyond 6.5 eV both fell short. The DFT code gives the levels and the moments, and our own scripts find the band edges among them.", "caveats": ["Spin–orbit coupling, which is left out, may narrow this gap. In our tests on 257 tellurides, pooled over methods from PBE and r²SCAN to hybrids and G₀W₀, it took 0.2 eV off the gap in the median, and up to 0.6."]}, "notes": ["The DFT code calculated the crystal as relaxed in r²SCAN+rVV10, with no atom moved, in r²SCANh, which has 10% exact exchange at every range, with the rest of exchange and correlation from r²SCAN."], "structure": {"cell": {"a": 6.481, "c": 12.74}, "sites": [["Ag", "4a", 0, 0, 0], ["In", "4b", 0, 0, 0.5], ["Te", "8d", 0.2459, 0.25, 0.125]], "relaxed_in": "r²SCAN+rVV10", "starting_structure": "a measured one from the Crystallography Open Database"}, "values": {"band_gap_by_r²SCANh_in_eV": 1.07}, "notes_on_the_results": {"notes": ["Band gap (r²SCANh): 1.07 eV, direct, at Γ. Spin–orbit coupling, which is left out, may narrow this gap. In our tests on 257 tellurides, pooled over methods from PBE and r²SCAN to hybrids and G₀W₀, it took 0.2 eV off the gap in the median, and up to 0.6. r²SCAN+rVV10's own gap is 0.56 eV, and direct."]}, "run_times": {"this_calculation": ["r²SCANh single point (8 atoms, 75 k-points): 54 s on 16 vCPUs (AMD EPYC)."]}}